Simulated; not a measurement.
{"formula": "Co0.5Cr1.5B", "space_group": "I4/mcm", "property": "random alloy", "of": {"alloy": "(Co1-xCrx)2B", "x": 0.75}, "method": {"name": "r²SCAN on a special quasirandom cell of 48 atoms, at 0 K and without the entropy of mixing", "program": "The DFT code, and icet 4.0 for the arrangement", "known_error": "We have no test on such alloys, and in our tests on eight alloys of two metals, the mixing energy missed the measured or fitted one by 17 meV per atom on average, and by 48 in Cu–Au."}, "notes": ["In our tests on metals, r²SCAN made strong magnets' moments 14% too large on average, and gave moments to many that have no magnetic order, which can also shift a mixing energy.", "r²SCAN puts the magnetic metals Cr, Fe and Co too low in energy beside many of their compounds, so one that has been made can seem unstable, most of all where that element is among its competing phases. In our tests, the formation energies of CoSb, Co₂P, Zr₂Co, HfCo₂, FeGe, FeSi and Cr₃Si lay about 0.1 to 0.2 eV per atom above measured ones, but those of Pt's alloys with Cr or Fe (CrPt₃, FePt, FePt₃ and Fe₃Pt) lay about as far below."], "structure": {"cell": {"a": 5.122, "c": 4.218}, "sites": [[{"Co": 0.25, "Cr": 0.75}, "8h", 0.1655, 0.6655, 0], ["B", "4a", 0, 0, 0.25]], "relaxed_in": "r²SCAN", "starting_structure": "one between the relaxed Co2B and Cr2B, both begun in the structure of Co2B, which is a measured one from the Crystallography Open Database"}, "values": {"mixing_energy_meV_per_atom": 26.2, "interaction_parameter_eV_per_shared_site": 0.21, "formation_energy_eV_per_atom": -0.182, "net_spin_moment_μB_per_atom": 0.27, "mean_sizes_of_spin_moments_in_atomic_spheres_μB": {"Cr": 1.05, "Co": 1.09}, "density_g_per_cm3": 7.1, "volume_Å3_per_atom": 9.22, "volume_above_vegards_law_percent": 1.7}, "ground_state": {"method": "r²SCAN", "program": "dft", "energy_above_hull_meV_per_atom": 100}, "notes_on_the_results": {"notes": ["Among measured and predicted phases the hull is of CrB (I4_1/amd), Co and Cr, and lies 74 meV per atom below the end members in this structure, from which the mixing energy is taken.", "The mixing energy takes the end members on the cell's own k-points, and would be 26.2 meV per atom with them on their usual meshes. In our tests on small cells of metals, the k-points left errors of up to 4 meV per atom in the mixing energy.", "The cell's spins were started in the ferromagnetic order that was found for Co2B. No other start was tried, so a lower state may exist, and a real alloy's spins may be disordered. The mixing energy is taken from each end member's own lowest state, which for Cr2B has no moments.", "Of its spins, 10 of the 24 on Cr ended against the net moment, and none had turned over.", "The structure is the supercell's average, in Co2B's symmetry, and the atoms lie up to 0.08 Å from its sites. A learned potential took the relaxation's first steps, and DFT finished it.", "The formation energy is relative to antiferromagnetic bcc Cr, ferromagnetic fcc Co (lower in r²SCAN than its usual form) and α-rhombohedral B."]}, "run_times": {"this_property": ["r²SCAN single point, 13 runs: from 7 s (6 atoms, 864 k-points, light settings) to 22 s (6 atoms, 12×12×12 k-mesh, spin-polarised) on 4 vCPUs, summing to 3.3 min.", "r²SCAN relaxation, 5 runs (spin-polarised): from 14 s (6 atoms, 9×9×9 k-mesh, 6 steps) to 39 s (24 atoms, 192 k-points, 7 steps) on 4 vCPUs (Intel Xeon), summing to 2.5 min.", "r²SCAN relaxation (12 atoms, 405 k-points, spin-polarised, 10 steps): 25 s on 16 vCPUs (AMD EPYC).", "r²SCAN single point (6 atoms, 864 k-points, spin-polarised, light settings): 5.1 min on 4 vCPUs (Intel Xeon Platinum 8488C).", "r²SCAN single point with band energies (6 atoms, 12×12×12 k-mesh, bands at 349 k-points, spin-polarised): 74 s on 4 vCPUs (AMD EPYC 7R43).", "The learned potential PET-OMat, first guess at the structure, which DFT may not use (6 atoms): 7 s on 4 vCPUs (Intel Xeon).", "r²SCAN single point, 26 runs: from 6 s (6 atoms, 9×9×9 k-mesh, spin-polarised, light settings) to 29 s (12 atoms, 384 k-points, spin-polarised, light settings) on 4 vCPUs, summing to 6.3 min.", "r²SCAN single point (48 atoms, 6×6×6 k-mesh, spin-polarised): 5.0 min on 16 vCPUs (AMD EPYC).", "r²SCAN relaxation, 3 runs (6 atoms, 9×9×9 k-mesh): from 11 s (8 steps) to 17 s (4 steps) on 4 vCPUs (Intel Xeon), summing to 42 s.", "r²SCAN relaxation, 7 runs (spin-polarised): from 12 s (12 atoms, 300 k-points, 9 steps) to 9.0 min (48 atoms, 5×5×5 k-mesh, 5 steps) on 16 vCPUs, summing to 11 min.", "r²SCAN single point with band energies (6 atoms, 768 k-points, bands at 349 k-points): 17 s on 4 vCPUs (Intel Xeon).", "The learned potential PET-OMat, relaxations of the shaken end members, with the choice of their supercell (48 atoms): 19 s on 4 vCPUs (Intel Xeon).", "icet and the learned potential PET-OMat, search for a special quasirandom structure, and its relaxation to start DFT from (48 atoms): 22 s on 4 vCPUs (Intel Xeon).", "r²SCAN relaxation, unconverged (48 atoms, 5×5×5 k-mesh, spin-polarised, 6 steps): 17 min on 16 vCPUs (AMD EPYC).", "Together these used 10 vCPU-hours.", "Its runs, timed or not, include those on its pure end members."]}}